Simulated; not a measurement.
{"formula": "Mg3Al2Si3O12", "space_group": "Ia-3d", "property": "point defect", "of": {"defect": "Al on Si's site"}, "method": {"name": "DD-RSH-CAM supercell at one k-point, with the atoms held where r²SCAN left them after a search in PBEsol, and corrected for its size", "program": "VASP 6.6.1, with our DFT code for the band gap and the permittivities, and pydefect 0.10.1 for the correction"}, "notes": ["Charges from +1 to −1 were calculated, in a supercell of 80 atoms whose images lie 9.9 Å apart. There, at one mean-value k-point, away from Γ, VASP relaxed nine defect structures with PBEsol, and then, with r²SCAN, the best at each charge that the defect held. A relaxation stops, often at its first step in the second functional, once it is predicted to gain under 4 meV more in the first or 8 meV in the second, and that gain is counted. One that runs out of steps may have up to 50 meV left. The size correction (after Kumagai and Oba) uses a static permittivity of 13.1.", "VASP then ran DD-RSH-CAM on four of the defect's structures and on the perfect cell, with the atoms held. Those are the states that were stable in r²SCAN or might become so, and the hybrid hasn't tested any other charge. The valence-band top is the perfect cell's highest level, moved by r²SCAN's step from its k-point to the true top, and the gap of 9.2 eV is DD-RSH-CAM's by our DFT code. DD-RSH-CAM's share of exact exchange falls from 100% at short range to 34% at long range, which is the inverse of the crystal's electronic permittivity, and is half way between at 0.3 Å.", "This Al has no valence electron left to give once the defect's charge is −1, so at +1 the further holes are on the host's atoms. Only the nearest neighbours are listed, so longer bonds may be left out.", "The remaining notes are on the crystal's structure and ground state.", "The gap in r²SCAN is typically 20 to 30% too narrow, by our tests."], "caution": "Some of these results are doubtful; see the notes after them.", "structure": {"cell": {"a": 11.449}, "sites": [["Mg", "24c", 0.125, 0, 0.25], ["Al", "16a", 0, 0, 0], ["Si", "24d", 0.375, 0, 0.25], ["O", "96h", 0.033, 0.5506, 0.3467]], "relaxed_in": "r²SCAN", "starting_structure": "a measured one from the Crystallography Open Database"}, "values": {"host_band_gap_eV": 9.24, "stable_charges": [1, 0, -1], "further_charges_may_be_stable": true, "transition_levels": [{"charges": "+1/0", "above_valence_band_eV": 1.69, "below_conduction_band_eV": 7.56}, {"charges": "0/-1", "above_valence_band_eV": 2.5, "below_conduction_band_eV": 6.74}]}, "ground_state": {"method": "r²SCAN", "program": "our DFT code", "energy_above_hull_meV_per_atom": 17, "magnetic_order": "none"}, "notes_on_the_results": {"notes": ["As the Fermi level rises through the gap, the defect's charge goes from +1 to 0, then −1. (+1/0) lies 1.69 eV above the valence-band top and 7.56 eV below the conduction-band bottom. (0/−1) lies 2.50 eV above the valence-band top and 6.74 eV below the conduction-band bottom.", "Counting from the valence-band top, the study from r²SCAN's energies, in HSE06's gap of 7.1 eV, has (0/−1) at 1.75 eV. That puts (0/−1) 5.31 eV below HSE06's conduction-band bottom. That study's energy at a charge of 0 isn't plain r²SCAN's, whose self-interaction tends to spread a carrier. The trapped hole's energy is taken from its orbital, as calculated in the same structure without that carrier.", "At a charge of −1, it has 4 O at 1.75 Å, where Si had 4 O at 1.63 Å. At a charge of 0, with one unpaired electron and 77% of the atoms' spin on one O, it has 4 O at 1.73 to 1.81 Å, where Si had 4 O at 1.63 Å. At a charge of +1, it has 4 O at 1.69 to 1.76 Å, where Si had 4 O at 1.63 Å, and lies 0.4 Å off the site.", "At a charge of +1, DD-RSH-CAM leaves a force of 1.3 eV/Å, net of any in the perfect cell, on an atom, so that state might gain up to some tenths of an eV by relaxing. With self-interaction taken out, the study in r²SCAN traps a hole 1.75 eV from the valence-band top, at a charge of 0. Methods can differ by half an eV or more on such a carrier, even on one structure.", "No starting structure put a second hole into the first one's distortion, so a state with two may lie lower than any here, which would deepen its level or add one.", "In the study in r²SCAN, the last hole at a charge of +1 is bound hardly more deeply, if at all, than one that traps itself in the perfect crystal, which gains 1.09 eV with its self-interaction avoided. So it may belong or pass to the host, and that charge may not be stable. In our tests on nine oxides of Zn, Cd or main-group metals, DD-RSH-CAM's gap was always wider than the measured one, by 0.7 eV on average. So this gap may be too wide, and levels may lie nearer one edge or both than is given."], "on_the_method": {"known_error": "This sort of defect wasn't checked systematically, but donors' levels deeper than 0.1 eV were 0.4 eV from measured ones on average, and anion vacancies' 0.2 eV."}}, "run_times": {"this_property": ["Our DFT code, r²SCAN DFPT permittivity and Born charges with their ground state (80 atoms, 3×3×3 k-mesh, further k-points of its own for the field's response): 39 s on 16 vCPUs (AMD EPYC).", "Our DFT code, RPA@r²SCAN dielectric matrix at one q-point with its ground state (80 atoms, 1 k-point, 3,130 empty bands, 100 eV screening cutoff): 2.0 min on 16 vCPUs (AMD EPYC).", "Our DFT code, DD-RSH-CAM single point (80 atoms, 2×2×2 k-mesh): 1.8 min on 16 vCPUs (AMD EPYC).", "Our DFT code, r²SCAN single point (80 atoms, 3×3×3 k-mesh): 8 s on 16 vCPUs (AMD EPYC).", "Our DFT code, HSE06 single point (80 atoms, 2×2×2 k-mesh): 2.9 min on 16 vCPUs (AMD EPYC).", "Our DFT code, r²SCAN single point with band energies (80 atoms, 3×3×3 k-mesh, bands at 4 k-points): 12 s on 16 vCPUs (AMD EPYC).", "Our DFT code, r²SCAN DFPT Γ-point phonons, permittivity and Born charges with their ground state (80 atoms, 3×3×3 k-mesh, further k-points of its own for the field's response): 2.5 min on 16 vCPUs (AMD EPYC).", "pydefect, finite-size charge corrections, 16 runs: 2 to 3 s each on 4 vCPUs (AMD EPYC), summing to 35 s.", "Its runs, timed or not, include those on the perfect crystal, and the semilocal search for the defect's structures."]}}